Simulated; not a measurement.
{"formula": "LaAgAs2", "space_group": "Pbcm", "property": "surface energy and work function", "of": {"face": "(1 2 0)", "termination": "As, with As at 0.15 Å and La at 0.30 Å beneath it as cut"}, "method": {"name": "r²SCAN on a slab", "program": "dft", "known_error": "In our r²SCAN tests, work functions were 0.2 eV too low on average and up to 0.7 (37 faces of 16 crystals), and five elements' mean surface energies within 21% of measurement; compounds' are untested."}, "notes": ["The surface stress is rough: in our test on one face of a metal, it went from 0.8 to 1.9 N/m with the mesh and the thickness.", "The cut breaks 11.2 La–As (3.08 to 3.35 Å), 5.6 Ag–As (2.77 Å), 5.6 La–Ag (3.49 Å) and 2.8 Ag–Ag (2.96 Å) bonds per nm², for the two new faces together.", "The slab is bare and stoichiometric. A learned potential (PET-OMat) chose its cut and starting positions, from which r²SCAN relaxed it. A reconstruction may have been missed, and no other thickness was tried."], "caution": "Some of these results are doubtful; see the notes after them.", "structure": {"cell": {"a": 5.866, "b": 21.521, "c": 5.836}, "sites": [["La", "4d", 0.013, 0.114, 0.25], ["La", "4d", 0.4854, 0.8804, 0.25], ["Ag", "4c", 0.2634, 0.25, 0], ["Ag", "4c", 0.7672, 0.25, 0], ["As", "4d", 0.0148, 0.3362, 0.25], ["As", "4d", 0.4856, 0.6649, 0.25], ["As", "8e", 0.2871, 0.0015, 0.5353]], "relaxed_in": "r²SCAN", "starting_structure": "a calculated one from the Materials Project", "slab": {"atoms": 64, "thickness_A": 10.3, "surface_cell": {"a": 5.84, "b": 24.51, "gamma": 90.0}}}, "values": {"surface_energy_J_per_m2": 0.8, "work_function_eV": null, "tensile_surface_stress_averaged_over_directions_N_per_m": 0.8, "outer_atoms_move_out_from_slab_middle_A": {"As": 0.06}}, "ground_state": {"method": "r²SCAN", "program": "dft", "energy_above_hull_meV_per_atom": 0, "magnetic_order": "none"}, "notes_on_the_results": {"notes": ["The crystal has next to no gap, but the slab has one of 0.37 eV, and its Fermi level is taken at the middle of that. So its levels are unreliable, and aren't given as values."]}, "run_times": {"this_property": ["The learned potential PET-OMat, first guess at the structure, which DFT may not use (32 atoms): 7 s on 4 vCPUs (AMD EPYC).", "The learned potential PET-OMat, screening and relaxations of candidate slabs, 3 runs (at most 112 atoms): from 55 s (1 face) to 3.7 min (12 faces) on 16 vCPUs, summing to 6.2 min.", "r²SCAN relaxation in a fixed cell, 6 runs (cell with vacuum): from 1.9 min (64 atoms, 14 k-points, 5 steps) to 5.6 min (64 atoms, 25 k-points, 7 steps) on 16 vCPUs, summing to 17 min.", "r²SCAN single point, 10 runs: from 1.7 min (32 atoms, 360 k-points) to 5.6 min (64 atoms, 49 k-points, cell with vacuum) on 16 vCPUs, summing to 28 min.", "r²SCAN single point with band energies, 3 runs (64 atoms, 30 k-points, bands at 13 k-points, cell with vacuum): 2.0 to 5.6 min each on 16 vCPUs, summing to 12 min.", "Together these used 17 vCPU-hours.", "These runs were for 6 cuts of its faces together."]}}